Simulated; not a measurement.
{"formula": "Mg2MnVN4", "space_group": "Pmn2_1", "property": "Bader charges", "method": {"name": "r²SCAN, with Bader's analysis of the density", "program": "our DFT code", "known_error": "In our tests on over 100 crystals, our DFT code's and VASP's mean charges of an element differed by 0.01 e in the median, and by about 0.3 e at most, in perchlorates, where our DFT code's match a calculation with all the electrons."}, "notes": ["Sites are numbered by element in the order of the structure's list, and are given only where an element's atoms differ by 0.05 e or more.", "A Bader charge is not an oxidation state: in a salt it's usually smaller, and in an alloy it also counts how the atoms share the space.", "Our own script averages the atoms' charges, and gives any maximum of the density on a bond between two like atoms of a non-metal or metalloid to those atoms.", "Electrons between the atoms, as in an electride, count as an atom's unless the density has a maximum there.", "The remaining notes are on the crystal's structure and ground state.", "r²SCAN can give a metal moments that are too large, or that the real one lacks, and can choose the wrong order."], "caution": "The crystal's structure or ground state is in some doubt; see the notes after the results.", "structure": {"cell": {"a": 6.622, "b": 5.721, "c": 4.964}, "sites": [["Mg", "4b", 0.2498, 0.1718, 0], ["Mn", "2a", 0, 0.6681, 0.006], ["V", "2a", 0, 0.3384, 0.5152], ["N", "2a", 0, 0.3523, 0.8737], ["N", "2a", 0, 0.6398, 0.3911], ["N", "4b", 0.2353, 0.1875, 0.427]], "relaxed_in": "r²SCAN", "starting_structure": "a calculated one from the Alexandria database"}, "values": {"mean_charges_e": {"Mg": 1.71, "Mn": 1.5, "V": 1.96, "N": -1.72}, "charges_of_unlike_sites_e": {"N1": -1.66, "N2": -1.68, "N3": -1.76}, "mean_basin_volumes_Å3": {"Mg": 5.2, "Mn": 9.9, "V": 7.9, "N": 16.5}}, "ground_state": {"method": "r²SCAN", "program": "our DFT code", "energy_above_hull_meV_per_atom": 93, "magnetic_order": "antiferromagnetic", "kind_of_order_is_decided_in_this_method": false}, "notes_on_the_results": {"notes": ["The remaining notes are on the crystal's structure and ground state.", "The magnetic order is undecided, since the lowest states are too close to rank with confidence.", "Without a U, r²SCAN may turn an insulating nitride with moments into a metal: in our tests HSE06 opened a gap of over 0.3 eV in 12 of 40 such metals."]}, "run_times": {"this_property": ["Our DFT code, r²SCAN single point with Bader charges (32 atoms, 252 k-points, spin-polarised): 83 s on 16 vCPUs (AMD EPYC)."]}}